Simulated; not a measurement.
{"title": "Selective deposition: Ru(EtCp)₂ [bis(ethylcyclopentadienyl)ruthenium] on a layer of the inhibitor SiMe₃(NMe₂) [(dimethylamino)trimethylsilane] on bare Cu(100)", "layer": {"each_molecule_binds_by": "SiMe₃(NMe₂) → SiC₅H₁₄N* + ½ H₂", "molecules_in_the_full_cell": 2, "molecules_per_nm2": 2.0, "note": "The layer is taken as given here, whether or not it would form and last at a process's temperature."}, "notation": "A star marks what is bound to the surface, and an inhibitor's group is written as its formula in square brackets.", "series": [{"series": "Selective deposition: Ru(EtCp)₂ [bis(ethylcyclopentadienyl)ruthenium] on a layer of SiMe₃(NMe₂) [(dimethylamino)trimethylsilane] on each surface", "what_changes": "the surface"}, {"series": "Selective deposition: each precursor on a layer of SiMe₃(NMe₂) [(dimethylamino)trimethylsilane] on bare Cu(100)", "what_changes": "the precursor"}, {"series": "Selective deposition: Ru(EtCp)₂ [bis(ethylcyclopentadienyl)ruthenium] on a layer of each inhibitor on bare Cu(100)", "what_changes": "the inhibitor"}], "method": {"slab": "The slab was cut from the bulk crystal, with 4 atomic layers. The lowest 2 are held at the bulk's places. Learned potentials proposed the layer's packing. For this record DFT relaxed all but the 32 held atoms of the slab's 106 (Cu₆₄Si₂C₁₀H₂₈N₂), in a periodic cell of 10.07 by 10.07 Å at 90° (1.01 nm²) that is 30 Å high. Those atoms and that height are the full layer's.", "dft": "Plane-wave PAW DFT, with a cutoff of 510 eV (around which the plane waves fade out), a 2×2 mesh of k-points shifted from Γ by 0.5 and 0.5 of a step, Gaussian smearing of 0.2 eV and a dipole correction. Each gas is one molecule in a box, at the same cutoff. Structures were converged on r²SCAN+rVV10's own forces, to 0.05 eV/Å, or at worst 0.1, unless a doubt says otherwise, by our optimiser, in which a learned potential only chooses the next point. Each energy is then a single point with a search for lower electronic states, magnetic ones included. The values in optB88-vdW and rev-vdW-DF2 are such single points on r²SCAN+rVV10's structures, and not those methods' own minima or saddles.", "search": "The structures were proposed by the potential PET-MAD (PET-MAD-S 1.6, learned from r²SCAN without spin), with D3(BJ) added. For binding, the whole precursor was dropped on the layer from up to 32 starts, and the lowest were briefly annealed with the layer. A reaction's own start counts as bound too, unless the potential's way in to it has a hump that would hinder it. A lower start behind such a hump is noted, or listed as a reaction if it binds by over 1.8 eV. Each search's energies count from the lowest, in DFT, of a few forms of the layer alone, among them any lower one that it had itself made. These reactions were searched, unless a note says otherwise: the sort that is fastest on the clean face and up to two others, at the roomiest places that the layer leaves, and the likeliest of a few sorts of attack on the inhibitor. For each, the precursor was lowered into the layer from up to 32 starts, held with its bonds half made, and annealed. The lowest structures were climbed to saddles, or scanned along those bonds. Where the top was low, the precursor was also drawn back out by stages, to look for a higher point on its way in. DFT then converged the best path's top and its products, but didn't follow the path between them. A saddle has a negative curvature in DFT along the reacting bonds, and may have soft unstable motions besides. Where none was reached, the top is a structure that springs held, without the springs' energy, which can lie above or below the true saddle. Where the way in has a top too, the values are for the one whose free energy at 500 K is estimated to be higher, and each rate takes whichever is higher by its own method and temperature. A second learned potential also annealed some of the best structures, and its structure is used where DFT found that clearly lower. A lower pose or path, or another reaction altogether, may exist.", "states": "All of these are r²SCAN+rVV10's, unless a key names another method. An atom's number is its place in the cell, and a bonded neighbour is any atom within about 1.3 times the sum of the covalent radii, which at a saddle can be a mere contact. Energies count from the surface before the step, with any arriving gas far away. The dipole is the whole cell's, and is positive where its positive end is on top. The room above a site is the mean distance to the inhibitors' nearest heavy atom from points 1.5, 3 and 4.5 Å above it, each counted up to 6 Å. Positions are those of the precursor and the atoms that hold it, with the vacuum along +z.", "rates": "Rates are by transition-state theory, from each named method's energies on r²SCAN+rVV10's structures, with a value for each temperature. The spread is the range of the methods' logarithms. rev-vdW-DF2 and optB88-vdW are close kin, so their agreement shows little. Gases are ideal, with their translation, rigid rotation, symmetry number and spin. Estimated vibrations come from a rule of ours, which turns a gas's rigid motions into soft vibrations and is fitted to calculated ones, so their prefactors are only typical ones. On 919 calculated states, most of them outside that fit, it misses the free energy's thermal part by 12% on average (about 13-fold in a rate at 280 °C), and by far more with bulky ligands, so it's shifted to match a like calculated state where there is one. For a bulky precursor that is bonded or reacting on an insulator's layer, that shift instead comes from fits of ours to how tightly its structure is held, made on about 4,000 calculated states. With each face left out in turn, they miss those states' thermal part by 5% on average (about threefold in a rate at 250 °C). They're less sure in the most crowded states, and at a top that is no saddle. On a conductor's layer the same fits are used, and are less sure, since they were made on insulators. They're corrected there by half of their mean miss on the clean face, for that precursor or else for others. Every site is taken to cover 0.2 nm², to match the calculated one, to ignore its neighbours and to trap each molecule that strikes it while it's empty. Desorption follows from that by detailed balance. “At once” marks a constant over kT/h, about 10¹³ s⁻¹, where this theory fails and no spread is given. A reaction's rate is how fast an unreacted site is converted for good, if that were its only reaction. A product can fall back until its by-product leaves, or until a further step uses it up, which is assumed to take a second. Only the time that a site spends unreacted is counted, so a rate can exceed that step's. An H atom that splits off an arriving molecule on a metal is assumed not to return. The rate includes the wait for a molecule, so it can't exceed the collisions, and methods that all reach that limit may still differ on the barrier. Tunnelling, other conformers and a weakly bound molecule's free gliding are left out, so the spread isn't the whole error. These are single steps on an ideal face, and not rates of growth."}, "known_errors": ["This method's transition states missed our check against measurements: r²SCAN+rVV10 put 18 of 19, mostly of small molecules on silicon and metals, lower against the gas than experiments do, and was off by 0.38 eV on average (76% of their mean size, or 3.7 decades in a rate at 250 °C), and rev-vdW-DF2 by 0.30 eV (59%). A second check judged r²SCAN+rVV10's mean errors by pass marks that we fixed beforehand. Its measurements are mostly of small molecules, and its desorptions mostly of weakly bound ones, near 200 K. The 55 free-energy barriers to desorption from metals were 22% off, mostly too high, which passes, but is no better than guessing one value for all (rev-vdW-DF2 was 30% off, mostly too low, and misses). Without Au and Ag r²SCAN+rVV10's error is 32%, which would miss. The 31 on bare oxides and graphite were 18% off, which passes (rev-vdW-DF2 was 29% off, and misses). The 20 prefactors of desorption were 1.5 decades off, mostly too high, which only just passes, but is no better than guessing one value for all. The 16 free-energy barriers to a first reaction on metals were 26% off, mostly too low, which misses (rev-vdW-DF2 was 26% off, mostly too low, and misses). The 14 free-energy barriers to a layer's decomposition on metals were 51% off, mostly too high, which misses, and is no better than guessing one value for all (rev-vdW-DF2 was 50% off, and misses). The worst was four times too high, in a perfect layer that left its fragments no free site, and 3 more layers gave no value. The 10 chances that a precursor reacts at a collision were 4.2 decades off, too high in 8, which misses, and is no better than guessing one value for all (rev-vdW-DF2 was 4.0 decades off, too high in 8, and misses). About half of those references are our estimates from the dose that saturates a face, whereas the calculation is for its best site. The 12 chances that H₂ or CH₄ reacts at a collision with a metal were 1.6 decades off, too high in 12, which passes (rev-vdW-DF2 was 1.0 decades off, too high in 10, and passes). The 43 full layers' densities were 27% off, which misses. On metals the outcome was right for 42 of 43 molecules that react on heating, and 18 of 27 that leave whole, which misses. Another 5 of its slowest cases hadn't ended. No rate was checked for a precursor of Mo, Ru or Hf, on a native oxide, or for any precursor on a layer.", "The layer is one packing in a small periodic cell, on an ideal slab, and a missing molecule repeats in every cell. A real layer has a range of gaps, and boundaries and dirt, and can spread aside to make room. A co-reactant can also change it, as by hydrolysing a silane's remaining ligands. So these numbers don't say whether a real film grows. No barrier in a layer has been checked against a measurement.", "Forty cases on layers were searched again, from another seed and with twice the effort. In r²SCAN+rVV10, 76 bound states moved by 0.06 eV on average (5% of the binding), and three were lower by 0.2 to 0.9 eV. 126 reactions' tops moved by 0.15 eV (13% of their mean distance from the gas's level): 12 were lower by 0.2 to 1.3 eV, and 14 higher by 0.2 to 1.0. So the fastest rate at 250 °C moved over a hundredfold on 17 of 75 faces. Both searches share their potentials and their rules for sites, and can miss the same path.", "Outside the rates, energies are electronic ones, extrapolated to no smearing, with no zero-point, thermal or entropy terms and no spin–orbit coupling. They hold for this slab and coverage, and the slab's size wasn't varied for this case.", "These are calculated steps on ideal slabs, and no forecast of whether or where a film grows, even where the methods agree. A rule that we built on such steps called 22 of 50 published cases of selective deposition rightly (44%), where always saying “no selectivity” gets 25."], "on_the_full_layer": {"the_layer_alone": {"room_above_the_roomiest_site_Å": 2.8, "work_function_eV": 3.19, "dipole_e_Å": 0.79}, "binding": {"doubts": ["Some of these results are doubtful; see the notes after them."], "value": {"quantity": "adsorption energy of the whole precursor, which is negative where it binds", "eV": {"r²SCAN+rVV10": -0.81, "optB88-vdW": -1.05, "rev-vdW-DF2": -0.73}, "agreement": "The slab's 3 methods with dispersion agree on the sign, and span 0.32 eV, or 40% of r²SCAN+rVV10's value."}, "held_by": "no bond or hydrogen bond, going by distances", "shortest_distances_Å": {"its H to an inhibitor's H": 2.28}, "height_of_its_Ru_above_the_undisturbed_layer's_highest_heavy_atom_Å": 1.8, "bader_charge_of_the_bound_molecule_e": 0.0, "notes_on_the_results": {"doubts": ["The bound precursor comes within 2.8 Å of its periodic image, so its energy includes that contact."]}}, "reactions": [{"sort": "scission of one of its C–H bonds", "equation": "Ru(EtCp)₂ → C₁₄H₁₇Ru* + H*, by C–H scission", "outcome": "DFT converged a saddle, which in the learned potential leads from the whole precursor to the products. On the way in between the inhibitors, the potential found no hump that lay above both its own top of the reaction and a level 1.1 eV under the gas.", "values": [{"quantity": "energy of the saddle, from the layer and the gas apart", "eV": {"r²SCAN+rVV10": 1.17, "optB88-vdW": 1.28, "rev-vdW-DF2": 1.46}, "agreement": "The slab's 3 methods with dispersion agree on the sign, and span 0.29 eV, or 25% of r²SCAN+rVV10's value."}, {"quantity": "barrier, from the bound precursor to the saddle", "eV": {"r²SCAN+rVV10": 1.98, "optB88-vdW": 2.33, "rev-vdW-DF2": 2.19}, "agreement": "The slab's 3 methods with dispersion span 0.35 eV, or 18% of r²SCAN+rVV10's value."}, {"quantity": "that top less the same reaction's on the clean face, each from its own reactants apart, in its own cell and at its own best site, which needn't be the same one", "eV": {"r²SCAN+rVV10": 1.3, "optB88-vdW": 1.15, "rev-vdW-DF2": 1.17}, "agreement": "The slab's 3 methods with dispersion agree on the sign, and span 0.15 eV, or 12% of r²SCAN+rVV10's value."}, {"quantity": "reaction energy with all the products on the surface, from the layer and the gas apart", "eV": {"r²SCAN+rVV10": 0.6, "optB88-vdW": 0.84, "rev-vdW-DF2": 1.01}, "agreement": "The slab's 3 methods with dispersion agree on the sign, and span 0.41 eV, or 68% of r²SCAN+rVV10's value."}], "states": [{"state": "the reaction's top", "energy_eV": 1.17, "lengths_Å": {"C111–H118": 1.82, "H118–Cu60": 1.6, "C111–Cu60": 2.12}, "height_of_its_Ru_above_the_undisturbed_layer's_highest_heavy_atom_Å": 1.8, "bonded_neighbours_Å": {"Cu60": "H118 1.60, C111 2.12, 8 Cu at 2.47 to 2.73", "C111": "H119 1.08, H120 1.09, C110 1.52, Cu60 2.12", "H118": "Cu60 1.60, Cu59 1.69"}, "bader_charges_e": {"Cu60": 0.21, "C111": -0.19, "H118": -0.13}, "work_function_eV": 3.07, "dipole_e_Å": 0.86}, {"state": "the products on the surface", "energy_eV": 0.6, "lengths_Å": {"C111–H118": 2.7, "H118–Cu60": 1.91, "C111–Cu60": 2.02}, "height_of_its_Ru_above_the_undisturbed_layer's_highest_heavy_atom_Å": 1.6, "bonded_neighbours_Å": {"Cu60": "C111 2.02, 8 Cu at 2.44 to 2.64", "C111": "H120 1.09, H119 1.10, C110 1.54, Cu60 2.02", "H118": "Cu64 1.72, Cu63 1.73"}, "bader_charges_e": {"Cu60": 0.2, "C111": -0.23, "H118": -0.29}, "work_function_eV": 3.15, "dipole_e_Å": 0.83}], "positions_Å": {"the reaction's top": "Cu59 0.02 -0.03 11.26; Cu60 0.10 2.42 11.55; Ru107 0.26 2.50 18.03; C108 -1.23 2.48 16.44; C109 -0.18 1.58 16.07; C110 0.61 1.61 14.78; C111 -0.23 2.17 13.64; C112 -0.11 0.57 17.08; C113 -1.13 0.83 18.05; C114 -1.83 2.01 17.66; H115 -1.55 3.34 15.87; H116 1.51 2.22 14.89; H117 0.95 0.60 14.58; H118 0.57 1.12 12.37; H119 -0.32 3.24 13.74; H120 -1.22 1.71 13.63; H121 0.58 -0.26 17.09; H122 -1.34 0.23 18.93; H123 -2.65 2.47 18.18; C124 1.02 2.93 20.02; C125 2.10 2.49 19.20; C126 3.01 1.33 19.47; C127 4.33 1.78 20.10; C128 2.22 3.44 18.13; C129 1.22 4.44 18.29; C130 0.47 4.12 19.47; H131 0.67 2.43 20.92; H132 2.49 0.63 20.13; H133 3.21 0.80 18.54; H134 4.15 2.29 21.05; H135 4.86 2.47 19.44; H136 4.98 0.92 20.29; H137 2.95 3.40 17.33; H138 1.05 5.29 17.65; H139 -0.36 4.69 19.86"}}, {"sort": "an attack at the N that anchors the inhibitor, with a ligand going to the face's Cu", "equation": "[C₅H₁₄NSi]* + Ru(EtCp)₂ → EtCp* + [C₅H₁₄NSi]Ru(EtCp)*", "outcome": "Its products didn't keep their bonds as DFT relaxed them."}], "not_searched": ["The clean face's reaction Ru(EtCp)₂ → Ru(EtCp)* + EtCp* wasn't searched here."], "rates": {"celsius": [150, 250, 350], "gas_pressure_Pa": 10, "log10_collisions_with_a_site_per_second": [4.2, 4.1, 4.1], "the_whole_molecule": {"vibrations": "estimated", "entropy_of_adsorption_J_per_mol_K_at_250_C_and_1_bar": -198, "desorption": {"log10_prefactor_per_second_at_250_C": 18.2, "arrhenius_activation_energy_eV_at_250_C": {"r²SCAN+rVV10": 0.69, "rev-vdW-DF2": 0.62, "optB88-vdW": 0.94}, "log10_rate_constant_per_second": {"r²SCAN+rVV10": [10.0, 11.6, 12.6], "rev-vdW-DF2": [10.9, 12.3, "at once"], "optB88-vdW": [7.1, 9.2, 10.7], "spread": [3.8, 3.1, null]}}, "log10_share_of_sites_taken_if_it_did_not_react": {"r²SCAN+rVV10": [-5.8, -7.4, -8.5], "rev-vdW-DF2": [-6.7, -8.2, -9.1], "optB88-vdW": [-2.9, -5.1, -6.6], "spread": [3.8, 3.1, 2.5]}}, "reactions": [{"equation": "Ru(EtCp)₂ → C₁₄H₁₇Ru* + H*, by C–H scission", "note": "By r²SCAN+rVV10 at 150 °C its H could return within a second, so its rate holds only if that H is carried off.", "vibrations": "estimated", "over_its_transition_state_from_the_bound_molecule": {"log10_prefactor_per_second_at_250_C": 12.5, "arrhenius_activation_energy_eV_at_250_C": {"r²SCAN+rVV10": 1.79, "rev-vdW-DF2": 2.0, "optB88-vdW": 2.14}, "log10_rate_constant_per_second": {"r²SCAN+rVV10": [-8.8, -4.7, -1.9], "rev-vdW-DF2": [-11.3, -6.7, -3.6], "optB88-vdW": [-12.9, -8.0, -4.7], "spread": [4.1, 3.3, 2.8]}}, "log10_reverse_rate_constant_per_second": {"r²SCAN+rVV10": [6.3, 7.6, 8.4], "rev-vdW-DF2": [7.9, 8.8, 9.5], "optB88-vdW": [8.0, 8.9, 9.5], "spread": [1.7, 1.3, 1.1]}, "log10_chance_that_a_colliding_molecule_reacts_before_it_leaves": {"r²SCAN+rVV10": [-18.7, -16.2, -14.5], "rev-vdW-DF2": [-22.1, -19.0, -16.9], "optB88-vdW": [-20.0, -17.3, -15.4], "spread": [3.4, 2.8, 2.4]}, "log10_rate_per_site_per_second": {"r²SCAN+rVV10": [-14.5, -12.1, -10.4], "rev-vdW-DF2": [-17.9, -14.9, -12.8], "optB88-vdW": [-15.8, -13.1, -11.3], "spread": [3.4, 2.8, 2.4]}}]}}, "on_the_layer_with_one_molecule_missing": {"the_layer_alone": {"room_above_the_roomiest_site_Å": 4.5, "work_function_eV": 3.55, "dipole_e_Å": 0.62}, "binding": {"doubts": ["Some of these results are doubtful; see the notes after them."], "value": {"quantity": "adsorption energy of the whole precursor, which is negative where it binds", "eV": {"r²SCAN+rVV10": -1.13, "optB88-vdW": -1.19, "rev-vdW-DF2": -0.88}, "agreement": "The slab's 3 methods with dispersion agree on the sign, and span 0.31 eV, or 27% of r²SCAN+rVV10's value."}, "held_by": "no bond or hydrogen bond, going by distances", "shortest_distances_Å": {"its C to the face's Cu": 2.62}, "height_of_its_Ru_above_the_undisturbed_layer's_highest_heavy_atom_Å": -0.1, "bader_charge_of_the_bound_molecule_e": -0.06, "notes_on_the_results": {"doubts": ["The bound precursor comes within 2.3 Å of its periodic image, so its energy includes that contact."]}}, "reactions": [{"sort": "scission of one of its C–H bonds", "equation": "Ru(EtCp)₂ → C₁₄H₁₇Ru* + H*, by C–H scission", "outcome": "DFT converged a saddle, which in the learned potential leads from the whole precursor to the products. On the way in between the inhibitors, the potential found no hump that lay above both its own top of the reaction and a level 1.1 eV under the gas.", "values": [{"quantity": "energy of the saddle, from the layer and the gas apart", "eV": {"r²SCAN+rVV10": 0.01, "optB88-vdW": 0.1, "rev-vdW-DF2": 0.38}, "agreement": "The slab's 3 methods with dispersion agree on the sign, and span 0.37 eV."}, {"quantity": "barrier, from the bound precursor to the saddle", "eV": {"r²SCAN+rVV10": 1.14, "optB88-vdW": 1.3, "rev-vdW-DF2": 1.25}, "agreement": "The slab's 3 methods with dispersion span 0.16 eV, or 14% of r²SCAN+rVV10's value."}, {"quantity": "that top less the same reaction's on the clean face, each from its own reactants apart, in its own cell and at its own best site, which needn't be the same one", "eV": {"r²SCAN+rVV10": 0.14, "optB88-vdW": -0.03, "rev-vdW-DF2": 0.09}, "agreement": "The slab's 3 methods with dispersion lie on both sides of zero, and span 0.17 eV, or 121% of r²SCAN+rVV10's value."}, {"quantity": "reaction energy with all the products on the surface, from the layer and the gas apart", "eV": {"r²SCAN+rVV10": -0.83, "optB88-vdW": -0.54, "rev-vdW-DF2": -0.27}, "agreement": "The slab's 3 methods with dispersion agree on the sign, and span 0.56 eV, or 67% of r²SCAN+rVV10's value."}], "states": [{"state": "the reaction's top", "energy_eV": 0.01, "lengths_Å": {"C107–H116": 1.67, "H116–Cu64": 1.74, "C107–Cu64": 3.16}, "height_of_its_Ru_above_the_undisturbed_layer's_highest_heavy_atom_Å": -1.0, "bonded_neighbours_Å": {"Cu64": "H116 1.74, 8 Cu at 2.45 to 2.53", "C107": "C108 1.45, C104 1.45, Cu52 2.02, Ru86 2.18", "H116": "Cu52 1.70, Cu64 1.74"}, "bader_charges_e": {"Cu64": 0.03, "C107": -0.32, "H116": -0.08}, "work_function_eV": 3.17, "dipole_e_Å": 0.81}, {"state": "the products on the surface", "energy_eV": -0.83, "lengths_Å": {"C107–H116": 3.06, "H116–Cu64": 1.82, "C107–Cu64": 2.13}, "height_of_its_Ru_above_the_undisturbed_layer's_highest_heavy_atom_Å": -1.3, "bonded_neighbours_Å": {"Cu64": "H116 1.82, C107 2.13, 8 Cu at 2.44 to 2.71", "C107": "C108 1.46, C104 1.46, Cu52 2.08, Cu64 2.13, Ru86 2.27", "H116": "Cu64 1.82, Cu57 1.83, Cu60 1.84"}, "bader_charges_e": {"Cu64": 0.23, "C107": -0.39, "H116": -0.3}, "work_function_eV": 2.99, "dipole_e_Å": 0.92}], "positions_Å": {"the reaction's top": "Cu52 4.95 2.51 11.62; Cu64 2.44 2.52 11.28; Ru86 5.93 2.25 15.05; C87 6.98 0.44 14.47; C88 6.41 0.22 15.76; C89 5.46 -0.88 16.14; C90 4.95 -1.68 14.95; C91 6.98 1.19 16.64; C92 7.92 1.98 15.90; C93 7.92 1.52 14.56; H94 6.73 -0.11 13.57; H95 4.62 -0.47 16.71; H96 5.98 -1.56 16.83; H97 5.76 -2.19 14.43; H98 4.24 -2.45 15.26; H99 4.46 -1.04 14.21; H100 6.75 1.30 17.69; H101 8.52 2.79 16.29; H102 8.53 1.87 13.74; C103 4.11 3.15 15.83; C104 3.81 2.45 14.61; C105 2.81 1.34 14.54; C106 1.37 1.81 14.70; C107 4.58 3.06 13.54; C108 5.33 4.13 14.15; C109 5.05 4.18 15.55; H110 3.70 2.91 16.80; H111 3.04 0.60 15.32; H112 2.93 0.83 13.57; H113 1.25 2.42 15.60; H114 1.04 2.40 13.84; H115 0.68 0.97 14.79; H116 3.61 3.39 12.22; H117 6.01 4.79 13.63; H118 5.48 4.87 16.26"}}], "not_searched": ["No further reaction was searched, since in the learned potential the precursor reacts freely with the face itself."], "rates": {"celsius": [150, 250, 350], "gas_pressure_Pa": 10, "log10_collisions_with_a_site_per_second": [4.2, 4.1, 4.1], "the_whole_molecule": {"vibrations": "estimated", "entropy_of_adsorption_J_per_mol_K_at_250_C_and_1_bar": -198, "desorption": {"log10_prefactor_per_second_at_250_C": 18.2, "arrhenius_activation_energy_eV_at_250_C": {"r²SCAN+rVV10": 1.02, "rev-vdW-DF2": 0.76, "optB88-vdW": 1.08}, "log10_rate_constant_per_second": {"r²SCAN+rVV10": [6.1, 8.4, 10.0], "rev-vdW-DF2": [9.1, 10.9, 12.1], "optB88-vdW": [5.3, 7.8, 9.5], "spread": [3.8, 3.1, 2.6]}}, "log10_share_of_sites_taken_if_it_did_not_react": {"r²SCAN+rVV10": [-1.9, -4.3, -5.9], "rev-vdW-DF2": [-4.9, -6.8, -8.0], "optB88-vdW": [-1.2, -3.7, -5.4], "spread": [3.7, 3.1, 2.6]}}, "reactions": [{"equation": "Ru(EtCp)₂ → C₁₄H₁₇Ru* + H*, by C–H scission", "note": "By r²SCAN+rVV10 at 150 °C its H could return within a second, so its rate holds only if that H is carried off.", "vibrations": "estimated", "over_its_transition_state_from_the_bound_molecule": {"log10_prefactor_per_second_at_250_C": 12.4, "arrhenius_activation_energy_eV_at_250_C": {"r²SCAN+rVV10": 0.95, "rev-vdW-DF2": 1.06, "optB88-vdW": 1.1}, "log10_rate_constant_per_second": {"r²SCAN+rVV10": [1.1, 3.3, 4.8], "rev-vdW-DF2": [-0.2, 2.2, 3.9], "optB88-vdW": [-0.7, 1.8, 3.5], "spread": [1.8, 1.5, 1.3]}}, "log10_reverse_rate_constant_per_second": {"r²SCAN+rVV10": [3.3, 5.2, 6.4], "rev-vdW-DF2": [5.6, 7.0, 8.0], "optB88-vdW": [5.8, 7.1, 8.1], "spread": [2.5, 1.9, 1.7]}, "log10_chance_that_a_colliding_molecule_reacts_before_it_leaves": {"r²SCAN+rVV10": [-5.0, -5.2, -5.2], "rev-vdW-DF2": [-9.3, -8.7, -8.2], "optB88-vdW": [-6.0, -6.0, -6.0], "spread": [4.3, 3.5, 3.0]}, "log10_rate_per_site_per_second": {"r²SCAN+rVV10": [-0.8, -1.0, -1.1], "rev-vdW-DF2": [-5.1, -4.5, -4.1], "optB88-vdW": [-1.9, -1.9, -1.9], "spread": [4.3, 3.5, 3.0]}}]}}, "run_times": ["annealing of the layer with the learned potential PET-MAD and D3(BJ), 2 runs (85 to 106 atoms): 174 to 254 s each on 16 vCPUs (AMD EPYC, Intel Xeon).", "search for the precursor's poses on the layer with the learned potential PET-MAD and D3(BJ), 2 runs (118 to 139 atoms): 675 to 798 s each on 16 vCPUs (AMD EPYC).", "search for the precursor's reaction in the layer with the learned potential PET-MAD and D3(BJ), 3 runs (118 to 139 atoms): 2,512 to 2,947 s each on 16 vCPUs (AMD EPYC).", "r²SCAN+rVV10 relaxation of a molecule in the DFT code, with the learned potential PET-MAD choosing the steps (33 atoms): 253 s on 16 vCPUs (AMD EPYC).", "r²SCAN+rVV10 single point of a molecule in the DFT code, with a search for lower electronic states (33 atoms): 33 s on 16 vCPUs (AMD EPYC).", "r²SCAN+rVV10 relaxation, with the learned potential PET-MAD choosing the steps, 13 runs (85 to 139 atoms): 107 to 608 s each on 16 vCPUs (AMD EPYC, Intel Xeon).", "anneals by molecular dynamics, and relaxations with a learned potential, and not DFT, 6 runs (118 to 139 atoms): 71 to 189 s each on one shared H100.", "r²SCAN+rVV10 single point, with a search for lower electronic states, 8 runs (85 to 139 atoms): 536 to 1,558 s each on 16 vCPUs (AMD EPYC, Intel Xeon).", "r²SCAN+rVV10 search for a saddle in the DFT code, with the learned potential PET-MAD choosing the steps, 4 runs (118 to 139 atoms): 210 to 660 s each on 16 vCPUs (AMD EPYC, Intel Xeon).", "rev-vdW-DF2 single point, with a search for lower electronic states, 8 runs (85 to 139 atoms): 267 to 1,043 s each on 16 vCPUs (AMD EPYC, Intel Xeon).", "optB88-vdW single point, with a search for lower electronic states, 8 runs (85 to 139 atoms): 229 to 1,849 s each on 16 vCPUs (AMD EPYC, Intel Xeon).", "rev-vdW-DF2 single point of a molecule in the DFT code, with a search for lower electronic states (33 atoms): 31 s on 16 vCPUs (Intel Xeon).", "optB88-vdW single point of a molecule in the DFT code, with a search for lower electronic states (33 atoms): 23 s on 16 vCPUs (AMD EPYC)."]}